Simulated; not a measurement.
{"material": "amorphous Zr₀.₈Lu₀.₂O₁.₉ on GaN", "family": "amorphous insulators on GaN and silicon carbide", "design": {"channel": "GaN", "host": "Zr", "guest": "Lu", "share": 0.2, "nitrogen": 0}, "what": "one periodic stack of amorphous Zr₀.₈Lu₀.₂O₁.₉ and GaN(0001), with two interfaces", "formula": "Ga120Lu8Zr32H18N120O85", "method": "Quenched from the melt with the learned potential PET-MAD, and partly relaxed in r²SCAN with the channel's inner planes held. The barriers use this stack's line-up, HSE06 edges for the channel, and dielectric-dependent PBE0 edges for the vibrating glass. The channel is two mirrored halves, whose backs are capped with hydrogen and face each other across a gap.", "check_against_measurements": {"summary": "Barriers for holes were compared with 18 photoemission values from three groups, mostly of simple oxides on GaN. A change of insulator within one group's values was 0.63 eV off, against 1.03 eV for predicting no change, but among the metal oxides alone it was hardly better than predicting no change. Barriers for electrons failed the same check (1.6 eV off, no better than no change), and oxynitrides, the interface's own dipole and the other properties are unchecked.", "properties": {"barrier for holes": {"bar": "missed, with an error in a change of 0.63 eV, where 0.5 was allowed and predicting no change gives 1.03", "least_change_taken_as_resolved": "0.65 eV"}}, "failed": {"barrier for electrons": "an error in a change of 1.63 eV, against a bar of 0.50 and 1.60 for predicting no change"}}, "known_limit": "Against 12 measured cases on GaN and SiC, ten of this method's conduction edges were within about 0.8 eV, as often high as low. MgO's was about 3 eV too low, and that of an oxide of Al and Ti 1.5 eV too high. So a change in the barrier for electrons between insulators was no better than predicting none.", "caveats": ["By our own rule, a cell is partly crystallised if its cations' strongest Bragg peak is over half a perfect crystal's. Glassy ones have 0.15 to 0.4 of it, and some lie between.", "The hybrid's gaps of these glasses can miss those of real films by about 2 eV either way. Silica's is 9.9 eV against a measured 8.9 (Afanas'ev and Stesmans, 2000), and MgO's barriers on GaN are 2.3 eV for holes and 0.1 for electrons, against a measured 1.2 and 2.8 (Supardan and colleagues, 2019)."], "against_photoemission": "This very pair wasn't compared. In the check's ZrO₂ on GaN, the insulator's conduction edge over the channel's valence edge is 0.32 eV below one group's measured value, and the barrier for holes is 0.75 eV above one group's measured value. This design may miss by another amount.", "quench_ps": 13.8, "partly_crystallised": false, "strongest_bragg_peak_of_the_cations": 0.386, "barriers_ev": {"electrons": 1.692, "holes": 0.822}, "r2scan_gap_at_one_k_point_ev": 1.993, "largest_force_left_ev_angstrom": 0.075, "structure_from_learned_potential": {"lattice_angstrom": [[9.567, 5.524, 0.0], [-9.567, 5.524, 0.0], [0.0, 0.0, 46.972]], "sites_fractional": [["Ga", 0.0064, 0.4987, 0.6022], ["Ga", 0.1719, 0.8396, 0.598], ["Ga", 0.0059, 0.0101, 0.5971], ["Ga", 0.1757, 0.3447, 0.5969], ["Ga", 0.3398, 0.6777, 0.6007], ["Ga", 0.3352, 0.17, 0.59], ["Ga", 0.5109, 0.513, 0.598], ["Ga", 0.6735, 0.841, 0.599], ["Ga", 0.5091, 0.0063, 0.5974], ["Ga", 0.6742, 0.3394, 0.5902], ["Ga", 0.8439, 0.6788, 0.5961], ["Ga", 0.8425, 0.1735, 0.5952], ["N", 0.1685, 0.6692, 0.586], ["N", 0.3409, 0.0056, 0.5834], ["N", 0.1744, 0.1782, 0.5823], ["N", 0.3437, 0.5128, 0.5845], ["N", 0.5047, 0.8383, 0.5841], ["N", 0.5051, 0.3395, 0.5842], ["N", 0.6752, 0.6758, 0.5833], ["N", 0.8376, 0.0046, 0.5828], ["N", 0.6725, 0.1724, 0.5827], ["N", 0.8423, 0.5064, 0.5849], ["N", 0.0107, 0.8441, 0.5828], ["N", 0.0076, 0.34, 0.5829], ["Ga", 0.1671, 0.666, 0.5436], ["Ga", 0.3337, 0.9982, 0.5413], ["Ga", 0.1652, 0.1679, 0.5409], ["Ga", 0.3345, 0.5026, 0.5428], ["Ga", 0.5004, 0.8324, 0.5427], ["Ga", 0.5005, 0.3357, 0.5406], ["Ga", 0.6678, 0.6689, 0.5422], ["Ga", 0.8332, 0.9995, 0.5419], ["Ga", 0.667, 0.1653, 0.5409], ["Ga", 0.8379, 0.5035, 0.5419], ["Ga", 0.002, 0.8355, 0.5419], ["Ga", 0.0012, 0.335, 0.542], ["N", 0.0, 0.5, 0.5284], ["N", 0.1667, 0.8333, 0.5284], ["N", 0.0, 0.0, 0.5284], ["N", 0.1667, 0.3333, 0.5284], ["N", 0.3333, 0.6667, 0.5284], ["N", 0.3333, 0.1667, 0.5284], ["N", 0.5, 0.5, 0.5284], ["N", 0.6667, 0.8333, 0.5284], ["N", 0.5, 0.0, 0.5284], ["N", 0.6667, 0.3333, 0.5284], ["N", 0.8333, 0.6667, 0.5284], ["N", 0.8333, 0.1667, 0.5284], ["Ga", 0.0, 0.5, 0.4867], ["Ga", 0.1667, 0.8333, 0.4867], ["Ga", 0.0, 0.0, 0.4867], ["Ga", 0.1667, 0.3333, 0.4867], ["Ga", 0.3333, 0.6667, 0.4867], ["Ga", 0.3333, 0.1667, 0.4867], ["Ga", 0.5, 0.5, 0.4867], ["Ga", 0.6667, 0.8333, 0.4867], ["Ga", 0.5, 0.0, 0.4867], ["Ga", 0.6667, 0.3333, 0.4867], ["Ga", 0.8333, 0.6667, 0.4867], ["Ga", 0.8333, 0.1667, 0.4867], ["N", 0.1667, 0.6667, 0.4731], ["N", 0.3333, 1.0, 0.4731], ["N", 0.1667, 0.1667, 0.4731], ["N", 0.3333, 0.5, 0.4731], ["N", 0.5, 0.8333, 0.4731], ["N", 0.5, 0.3333, 0.4731], ["N", 0.6667, 0.6667, 0.4731], ["N", 0.8333, 1.0, 0.4731], ["N", 0.6667, 0.1667, 0.4731], ["N", 0.8333, 0.5, 0.4731], ["N", 0.0, 0.8333, 0.4731], ["N", 1.0, 0.3333, 0.4731], ["Ga", 0.1667, 0.6667, 0.4315], ["Ga", 0.3333, 1.0, 0.4315], ["Ga", 0.1667, 0.1667, 0.4315], ["Ga", 0.3333, 0.5, 0.4315], ["Ga", 0.5, 0.8333, 0.4315], ["Ga", 0.5, 0.3333, 0.4315], ["Ga", 0.6667, 0.6667, 0.4315], ["Ga", 0.8333, 1.0, 0.4315], ["Ga", 0.6667, 0.1667, 0.4315], ["Ga", 0.8333, 0.5, 0.4315], ["Ga", 0.0, 0.8333, 0.4315], ["Ga", 1.0, 0.3333, 0.4315], ["N", 0.0, 0.5, 0.4178], ["N", 0.1667, 0.8333, 0.4178], ["N", 0.0, 0.0, 0.4178], ["N", 0.1667, 0.3333, 0.4178], ["N", 0.3333, 0.6667, 0.4178], ["N", 0.3333, 0.1667, 0.4178], ["N", 0.5, 0.5, 0.4178], ["N", 0.6667, 0.8333, 0.4178], ["N", 0.5, 0.0, 0.4178], ["N", 0.6667, 0.3333, 0.4178], ["N", 0.8333, 0.6667, 0.4178], ["N", 0.8333, 0.1667, 0.4178], ["Ga", 0.0, 0.5, 0.3762], ["Ga", 0.1667, 0.8333, 0.3762], ["Ga", 0.0, 0.0, 0.3762], ["Ga", 0.1667, 0.3333, 0.3762], ["Ga", 0.3333, 0.6667, 0.3762], ["Ga", 0.3333, 0.1667, 0.3762], ["Ga", 0.5, 0.5, 0.3762], ["Ga", 0.6667, 0.8333, 0.3762], ["Ga", 0.5, 0.0, 0.3762], ["Ga", 0.6667, 0.3333, 0.3762], ["Ga", 0.8333, 0.6667, 0.3762], ["Ga", 0.8333, 0.1667, 0.3762], ["N", 0.1667, 0.6667, 0.3625], ["N", 0.3333, 1.0, 0.3625], ["N", 0.1667, 0.1667, 0.3625], ["N", 0.3333, 0.5, 0.3625], ["N", 0.5, 0.8333, 0.3625], ["N", 0.5, 0.3333, 0.3625], ["N", 0.6667, 0.6667, 0.3625], ["N", 0.8333, 1.0, 0.3625], ["N", 0.6667, 0.1667, 0.3625], ["N", 0.8333, 0.5, 0.3625], ["N", 0.0, 0.8333, 0.3625], ["N", 1.0, 0.3333, 0.3625], ["H", 0.3333, 1.0, 0.3408], ["H", 0.1667, 0.1667, 0.3408], ["H", 0.3333, 0.5, 0.3408], ["H", 0.5, 0.8333, 0.3408], ["H", 0.6667, 0.6667, 0.3408], ["H", 0.6667, 0.1667, 0.3408], ["H", 0.8333, 0.5, 0.3408], ["H", 0.0, 0.8333, 0.3408], ["H", 1.0, 0.3333, 0.3408], ["Ga", 0.9962, 0.4991, 0.9986], ["Ga", 0.1662, 0.8319, 0.9992], ["Ga", 0.9996, 0.0004, 0.0009], ["Ga", 0.1644, 0.3332, 0.0007], ["Ga", 0.3339, 0.6646, 0.9991], ["Ga", 0.3313, 0.1664, 1.0], ["Ga", 0.4967, 0.4941, 0.0037], ["Ga", 0.6649, 0.8336, 0.0007], ["Ga", 0.497, 0.0012, 0.0006], ["Ga", 0.6617, 0.3308, 0.9987], ["Ga", 0.8272, 0.6659, 0.9993], ["Ga", 0.8283, 0.1646, 0.9994], ["N", 0.1656, 0.6647, 0.0125], ["N", 0.3295, 0.9992, 0.0138], ["N", 0.1658, 0.1674, 0.0139], ["N", 0.3316, 0.5001, 0.0144], ["N", 0.4979, 0.8336, 0.0133], ["N", 0.4977, 0.3274, 0.0147], ["N", 0.6635, 0.6665, 0.0144], ["N", 0.8321, 0.0002, 0.0137], ["N", 0.6642, 0.1671, 0.0135], ["N", 0.8281, 0.4987, 0.0128], ["N", 0.9977, 0.8301, 0.0127], ["N", 0.9948, 0.3318, 0.0129], ["Ga", 0.1665, 0.6663, 0.0545], ["Ga", 0.3329, 0.9999, 0.0552], ["Ga", 0.1671, 0.167, 0.0553], ["Ga", 0.3327, 0.5006, 0.0556], ["Ga", 0.4998, 0.8332, 0.055], ["Ga", 0.5, 0.3316, 0.0558], ["Ga", 0.6672, 0.6672, 0.0557], ["Ga", 0.8335, 0.0005, 0.0552], ["Ga", 0.6667, 0.1673, 0.055], ["Ga", 0.8323, 0.4996, 0.0545], ["Ga", 0.9998, 0.8324, 0.0548], ["Ga", 0.9989, 0.3332, 0.0548], ["N", 0.0, 0.5, 0.0689], ["N", 0.1667, 0.8333, 0.0689], ["N", 0.0, 0.0, 0.0689], ["N", 0.1667, 0.3333, 0.0689], ["N", 0.3333, 0.6667, 0.0689], ["N", 0.3333, 0.1667, 0.0689], ["N", 0.5, 0.5, 0.0689], ["N", 0.6667, 0.8333, 0.0689], ["N", 0.5, 0.0, 0.0689], ["N", 0.6667, 0.3333, 0.0689], ["N", 0.8333, 0.6667, 0.0689], ["N", 0.8333, 0.1667, 0.0689], ["Ga", 0.0, 0.5, 0.1106], ["Ga", 0.1667, 0.8333, 0.1106], ["Ga", 0.0, 0.0, 0.1106], ["Ga", 0.1667, 0.3333, 0.1106], ["Ga", 0.3333, 0.6667, 0.1106], ["Ga", 0.3333, 0.1667, 0.1106], ["Ga", 0.5, 0.5, 0.1106], ["Ga", 0.6667, 0.8333, 0.1106], ["Ga", 0.5, 0.0, 0.1106], ["Ga", 0.6667, 0.3333, 0.1106], ["Ga", 0.8333, 0.6667, 0.1106], ["Ga", 0.8333, 0.1667, 0.1106], ["N", 0.1667, 0.6667, 0.1242], ["N", 0.3333, 1.0, 0.1242], ["N", 0.1667, 0.1667, 0.1242], ["N", 0.3333, 0.5, 0.1242], ["N", 0.5, 0.8333, 0.1242], ["N", 0.5, 0.3333, 0.1242], ["N", 0.6667, 0.6667, 0.1242], ["N", 0.8333, 1.0, 0.1242], ["N", 0.6667, 0.1667, 0.1242], ["N", 0.8333, 0.5, 0.1242], ["N", 0.0, 0.8333, 0.1242], ["N", 1.0, 0.3333, 0.1242], ["Ga", 0.1667, 0.6667, 0.1659], ["Ga", 0.3333, 1.0, 0.1659], ["Ga", 0.1667, 0.1667, 0.1659], ["Ga", 0.3333, 0.5, 0.1659], ["Ga", 0.5, 0.8333, 0.1659], ["Ga", 0.5, 0.3333, 0.1659], ["Ga", 0.6667, 0.6667, 0.1659], ["Ga", 0.8333, 1.0, 0.1659], ["Ga", 0.6667, 0.1667, 0.1659], ["Ga", 0.8333, 0.5, 0.1659], ["Ga", 0.0, 0.8333, 0.1659], ["Ga", 1.0, 0.3333, 0.1659], ["N", 0.0, 0.5, 0.1795], ["N", 0.1667, 0.8333, 0.1795], ["N", 0.0, 0.0, 0.1795], ["N", 0.1667, 0.3333, 0.1795], ["N", 0.3333, 0.6667, 0.1795], ["N", 0.3333, 0.1667, 0.1795], ["N", 0.5, 0.5, 0.1795], ["N", 0.6667, 0.8333, 0.1795], ["N", 0.5, 0.0, 0.1795], ["N", 0.6667, 0.3333, 0.1795], ["N", 0.8333, 0.6667, 0.1795], ["N", 0.8333, 0.1667, 0.1795], ["Ga", 0.0, 0.5, 0.2212], ["Ga", 0.1667, 0.8333, 0.2212], ["Ga", 0.0, 0.0, 0.2212], ["Ga", 0.1667, 0.3333, 0.2212], ["Ga", 0.3333, 0.6667, 0.2212], ["Ga", 0.3333, 0.1667, 0.2212], ["Ga", 0.5, 0.5, 0.2212], ["Ga", 0.6667, 0.8333, 0.2212], ["Ga", 0.5, 0.0, 0.2212], ["Ga", 0.6667, 0.3333, 0.2212], ["Ga", 0.8333, 0.6667, 0.2212], ["Ga", 0.8333, 0.1667, 0.2212], ["N", 0.1667, 0.6667, 0.2348], ["N", 0.3333, 1.0, 0.2348], ["N", 0.1667, 0.1667, 0.2348], ["N", 0.3333, 0.5, 0.2348], ["N", 0.5, 0.8333, 0.2348], ["N", 0.5, 0.3333, 0.2348], ["N", 0.6667, 0.6667, 0.2348], ["N", 0.8333, 1.0, 0.2348], ["N", 0.6667, 0.1667, 0.2348], ["N", 0.8333, 0.5, 0.2348], ["N", 0.0, 0.8333, 0.2348], ["N", 1.0, 0.3333, 0.2348], ["H", 0.3333, 1.0, 0.2565], ["H", 0.1667, 0.1667, 0.2565], ["H", 0.3333, 0.5, 0.2565], ["H", 0.5, 0.8333, 0.2565], ["H", 0.6667, 0.6667, 0.2565], ["H", 0.6667, 0.1667, 0.2565], ["H", 0.8333, 0.5, 0.2565], ["H", 0.0, 0.8333, 0.2565], ["H", 1.0, 0.3333, 0.2565], ["O", 0.0918, 0.0055, 0.6969], ["Zr", 0.3538, 0.8751, 0.6629], ["O", 0.2495, 0.8044, 0.7695], ["O", 0.9582, 0.9257, 0.8085], ["O", 0.3437, 0.6705, 0.959], ["O", 0.7876, 0.0232, 0.7997], ["Lu", 0.0334, 0.8906, 0.6589], ["O", 0.5099, 0.1918, 0.9087], ["O", 0.235, 0.0814, 0.7929], ["O", 0.0046, 0.004, 0.9618], ["Lu", 0.6377, 0.9224, 0.8779], ["Zr", 0.3807, 0.7887, 0.8207], ["O", 0.4892, 0.0035, 0.9612], ["O", 0.3936, 0.4034, 0.7392], ["O", 0.1087, 0.1924, 0.7367], ["Zr", 0.9026, 0.971, 0.7141], ["Zr", 0.7179, 0.6246, 0.6653], ["O", 0.6808, 0.86, 0.6377], ["Lu", 0.8416, 0.9901, 0.9366], ["O", 0.7023, 0.7584, 0.7816], ["Zr", 0.1193, 0.6813, 0.8794], ["O", 0.7577, 0.3601, 0.8427], ["O", 0.9556, 0.2176, 0.8507], ["O", 0.348, 0.7, 0.6409], ["O", 0.2287, 0.3383, 0.8517], ["O", 0.8415, 0.8043, 0.6846], ["O", 0.1898, 0.3662, 0.6355], ["O", 0.4639, 0.2717, 0.8493], ["O", 0.2238, 0.3335, 0.6872], ["O", 0.5471, 0.5795, 0.6884], ["Zr", 0.8658, 0.7783, 0.8815], ["O", 0.4064, 0.4955, 0.9186], ["O", 0.8671, 0.7022, 0.6342], ["O", 0.4956, 0.9698, 0.7423], ["O", 0.1438, 0.2779, 0.7998], ["O", 0.3212, 0.94, 0.8209], ["O", 0.3039, 0.762, 0.8594], ["Zr", 0.5307, 0.6214, 0.7292], ["O", 0.7952, 0.339, 0.9112], ["Zr", 0.8467, 0.6935, 0.7659], ["Zr", 0.0516, 0.5708, 0.7796], ["O", 0.0366, 0.041, 0.6342], ["O", 0.8359, 0.0667, 0.7461], ["O", 0.165, 0.5436, 0.7492], ["Lu", 0.7192, 0.1777, 0.8117], ["O", 0.7924, 0.1331, 0.9602], ["Zr", 0.078, 0.1643, 0.8772], ["O", 0.728, 0.2228, 0.6884], ["O", 0.7295, 0.4999, 0.7912], ["O", 0.0306, 0.4847, 0.8626], ["Zr", 0.3967, 0.0253, 0.7779], ["Zr", 0.1034, 0.3967, 0.8287], ["O", 0.5024, 0.4722, 0.9651], ["Zr", 0.7017, 0.0207, 0.6608], ["Zr", 0.4578, 0.3262, 0.9316], ["Zr", 0.5521, 0.3673, 0.7624], ["O", 0.2468, 0.7918, 0.6983], ["O", 0.5591, 0.8001, 0.8372], ["Zr", 0.8414, 0.4149, 0.71], ["O", 0.6456, 0.4986, 0.9165], ["Lu", 0.3666, 0.5284, 0.6628], ["O", 0.2148, 0.595, 0.8101], ["O", 0.3304, 0.174, 0.96], ["Zr", 0.546, 0.1206, 0.711], ["Zr", 0.2217, 0.4715, 0.9297], ["O", 0.7354, 0.6521, 0.8462], ["Zr", 0.3622, 0.1036, 0.8781], ["Zr", 0.6109, 0.6405, 0.939], ["Zr", 0.1142, 0.897, 0.8199], ["Zr", 0.3394, 0.8307, 0.9361], ["Zr", 0.6537, 0.9149, 0.7625], ["O", 0.999, 0.9771, 0.9036], ["O", 0.9522, 0.8879, 0.7498], ["O", 0.342, 0.5964, 0.7081], ["O", 0.171, 0.3549, 0.9624], ["O", 0.1912, 0.8519, 0.9595], ["O", 0.0873, 0.303, 0.9044], ["O", 0.1881, 0.0773, 0.8509], ["O", 0.5337, 0.5229, 0.6363], ["O", 0.6672, 0.1032, 0.8544], ["O", 0.95, 0.3782, 0.7988], ["Lu", 0.0005, 0.0875, 0.7768], ["O", 0.0005, 0.4537, 0.6397], ["O", 0.9287, 0.5683, 0.7456], ["O", 0.8421, 0.9318, 0.8597], ["O", 0.0374, 0.7918, 0.8569], ["O", 0.2529, 0.9163, 0.9024], ["O", 0.7133, 0.7902, 0.9064], ["O", 0.7847, 0.1004, 0.9036], ["O", 0.9381, 0.6591, 0.9039], ["O", 0.4629, 0.7216, 0.757], ["O", 0.7911, 0.5128, 0.683], ["O", 0.6861, 0.8277, 0.7247], ["Zr", 0.0141, 0.3007, 0.6607], ["O", 0.7941, 0.6506, 0.9596], ["Zr", 0.8369, 0.2814, 0.874], ["O", 0.9756, 0.5073, 0.96], ["Zr", 0.831, 0.5099, 0.9359], ["O", 0.8403, 0.1774, 0.634], ["O", 0.199, 0.8687, 0.637], ["O", 0.6511, 0.3188, 0.9579], ["O", 0.6732, 0.8237, 0.9611], ["O", 0.5261, 0.0144, 0.6359], ["Zr", 0.7513, 0.8393, 0.8218], ["Lu", 0.1616, 0.0043, 0.9357], ["Lu", 0.2727, 0.1766, 0.7105], ["O", 0.4066, 0.1576, 0.7436], ["O", 0.533, 0.9585, 0.7949], ["O", 0.3925, 0.0946, 0.6858], ["O", 0.5625, 0.2151, 0.7914], ["O", 0.6712, 0.31, 0.7351], ["O", 0.5162, 0.9347, 0.9118], ["O", 0.6721, 0.5607, 0.7418], ["Zr", 0.6467, 0.4469, 0.83], ["O", 0.2772, 0.1902, 0.9031], ["O", 0.0181, 0.3912, 0.7008], ["Zr", 0.2978, 0.2516, 0.8208], ["O", 0.888, 0.0958, 0.6824], ["Zr", 0.6492, 0.1403, 0.9331], ["Zr", 0.3163, 0.7472, 0.734], ["Zr", 0.1838, 0.3952, 0.7253], ["O", 0.534, 0.9425, 0.6878], ["O", 0.2052, 0.6421, 0.9135], ["O", 0.0024, 0.7134, 0.796], ["O", 0.4706, 0.4013, 0.8013]]}, "structure_after_r2scan": {"lattice_angstrom": [[9.567, 5.524, 0.0], [-9.567, 5.524, 0.0], [0.0, 0.0, 46.972]], "sites_fractional": [["Ga", 0.0048, 0.4938, 0.6028], ["Ga", 0.1688, 0.835, 0.5982], ["Ga", 0.0038, 0.0064, 0.5974], ["Ga", 0.1736, 0.3406, 0.5968], ["Ga", 0.3379, 0.6738, 0.6008], ["Ga", 0.3335, 0.1665, 0.5907], ["Ga", 0.5078, 0.5093, 0.5978], ["Ga", 0.6714, 0.8374, 0.5991], ["Ga", 0.5064, 0.0023, 0.5976], ["Ga", 0.6728, 0.3359, 0.5908], ["Ga", 0.8411, 0.6743, 0.5962], ["Ga", 0.8402, 0.1695, 0.5955], ["N", 0.1667, 0.6653, 0.5861], ["N", 0.3383, 0.0018, 0.5836], ["N", 0.1724, 0.1739, 0.5825], ["N", 0.3412, 0.5092, 0.5843], ["N", 0.5029, 0.835, 0.5841], ["N", 0.5036, 0.3362, 0.5841], ["N", 0.6731, 0.6723, 0.5834], ["N", 0.8359, 0.0012, 0.583], ["N", 0.6706, 0.1689, 0.5828], ["N", 0.8412, 0.5026, 0.585], ["N", 0.008, 0.8403, 0.583], ["N", 0.0055, 0.336, 0.583], ["Ga", 0.1667, 0.6654, 0.5438], ["Ga", 0.3336, 0.9979, 0.5416], ["Ga", 0.165, 0.1675, 0.5412], ["Ga", 0.3342, 0.5024, 0.5428], ["Ga", 0.5001, 0.832, 0.5429], ["Ga", 0.5004, 0.3353, 0.5409], ["Ga", 0.6677, 0.6687, 0.5423], ["Ga", 0.833, 0.999, 0.5422], ["Ga", 0.667, 0.1649, 0.5412], ["Ga", 0.8377, 0.5027, 0.5422], ["Ga", 0.0017, 0.835, 0.5421], ["Ga", 0.0009, 0.3345, 0.5422], ["N", 0.0, 0.5, 0.5284], ["N", 0.1667, 0.8333, 0.5284], ["N", 0.0, 0.0, 0.5284], ["N", 0.1667, 0.3333, 0.5284], ["N", 0.3333, 0.6667, 0.5284], ["N", 0.3333, 0.1667, 0.5284], ["N", 0.5, 0.5, 0.5284], ["N", 0.6667, 0.8333, 0.5284], ["N", 0.5, 0.0, 0.5284], ["N", 0.6667, 0.3333, 0.5284], ["N", 0.8333, 0.6667, 0.5284], ["N", 0.8333, 0.1667, 0.5284], ["Ga", 0.0, 0.5, 0.4867], ["Ga", 0.1667, 0.8333, 0.4867], ["Ga", 0.0, 0.0, 0.4867], ["Ga", 0.1667, 0.3333, 0.4867], ["Ga", 0.3333, 0.6667, 0.4867], ["Ga", 0.3333, 0.1667, 0.4867], ["Ga", 0.5, 0.5, 0.4867], ["Ga", 0.6667, 0.8333, 0.4867], ["Ga", 0.5, 0.0, 0.4867], ["Ga", 0.6667, 0.3333, 0.4867], ["Ga", 0.8333, 0.6667, 0.4867], ["Ga", 0.8333, 0.1667, 0.4867], ["N", 0.1667, 0.6667, 0.4731], ["N", 0.3333, 1.0, 0.4731], ["N", 0.1667, 0.1667, 0.4731], ["N", 0.3333, 0.5, 0.4731], ["N", 0.5, 0.8333, 0.4731], ["N", 0.5, 0.3333, 0.4731], ["N", 0.6667, 0.6667, 0.4731], ["N", 0.8333, 1.0, 0.4731], ["N", 0.6667, 0.1667, 0.4731], ["N", 0.8333, 0.5, 0.4731], ["N", 0.0, 0.8333, 0.4731], ["N", 1.0, 0.3333, 0.4731], ["Ga", 0.1667, 0.6667, 0.4315], ["Ga", 0.3333, 1.0, 0.4315], ["Ga", 0.1667, 0.1667, 0.4315], ["Ga", 0.3333, 0.5, 0.4315], ["Ga", 0.5, 0.8333, 0.4315], ["Ga", 0.5, 0.3333, 0.4315], ["Ga", 0.6667, 0.6667, 0.4315], ["Ga", 0.8333, 1.0, 0.4315], ["Ga", 0.6667, 0.1667, 0.4315], ["Ga", 0.8333, 0.5, 0.4315], ["Ga", 0.0, 0.8333, 0.4315], ["Ga", 1.0, 0.3333, 0.4315], ["N", 0.0, 0.5, 0.4178], ["N", 0.1667, 0.8333, 0.4178], ["N", 0.0, 0.0, 0.4178], ["N", 0.1667, 0.3333, 0.4178], ["N", 0.3333, 0.6667, 0.4178], ["N", 0.3333, 0.1667, 0.4178], ["N", 0.5, 0.5, 0.4178], ["N", 0.6667, 0.8333, 0.4178], ["N", 0.5, 0.0, 0.4178], ["N", 0.6667, 0.3333, 0.4178], ["N", 0.8333, 0.6667, 0.4178], ["N", 0.8333, 0.1667, 0.4178], ["Ga", 0.0, 0.5, 0.3762], ["Ga", 0.1667, 0.8333, 0.3762], ["Ga", 0.0, 0.0, 0.3762], ["Ga", 0.1667, 0.3333, 0.3762], ["Ga", 0.3333, 0.6667, 0.3762], ["Ga", 0.3333, 0.1667, 0.3762], ["Ga", 0.5, 0.5, 0.3762], ["Ga", 0.6667, 0.8333, 0.3762], ["Ga", 0.5, 0.0, 0.3762], ["Ga", 0.6667, 0.3333, 0.3762], ["Ga", 0.8333, 0.6667, 0.3762], ["Ga", 0.8333, 0.1667, 0.3762], ["N", 0.1667, 0.6667, 0.3625], ["N", 0.3333, 1.0, 0.3625], ["N", 0.1667, 0.1667, 0.3625], ["N", 0.3333, 0.5, 0.3625], ["N", 0.5, 0.8333, 0.3625], ["N", 0.5, 0.3333, 0.3625], ["N", 0.6667, 0.6667, 0.3625], ["N", 0.8333, 1.0, 0.3625], ["N", 0.6667, 0.1667, 0.3625], ["N", 0.8333, 0.5, 0.3625], ["N", 0.0, 0.8333, 0.3625], ["N", 1.0, 0.3333, 0.3625], ["H", 0.3333, 1.0, 0.3408], ["H", 0.1667, 0.1667, 0.3408], ["H", 0.3333, 0.5, 0.3408], ["H", 0.5, 0.8333, 0.3408], ["H", 0.6667, 0.6667, 0.3408], ["H", 0.6667, 0.1667, 0.3408], ["H", 0.8333, 0.5, 0.3408], ["H", 0.0, 0.8333, 0.3408], ["H", 1.0, 0.3333, 0.3408], ["Ga", 0.9938, 0.4969, 0.9988], ["Ga", 0.164, 0.8301, 0.9995], ["Ga", 0.9973, 0.9984, 0.0009], ["Ga", 0.1622, 0.3318, 0.001], ["Ga", 0.3318, 0.6628, 0.999], ["Ga", 0.3292, 0.1644, 1.0], ["Ga", 0.4946, 0.4917, 0.0038], ["Ga", 0.6627, 0.8306, 0.0009], ["Ga", 0.4945, 0.9987, 0.0007], ["Ga", 0.6598, 0.3281, 0.9988], ["Ga", 0.8247, 0.6629, 0.9994], ["Ga", 0.8256, 0.1617, 0.9992], ["N", 0.1639, 0.6629, 0.0126], ["N", 0.3276, 0.9976, 0.0139], ["N", 0.164, 0.1656, 0.0139], ["N", 0.33, 0.4986, 0.0145], ["N", 0.4961, 0.8316, 0.0134], ["N", 0.4959, 0.3251, 0.0148], ["N", 0.6615, 0.6638, 0.0146], ["N", 0.83, 0.998, 0.0138], ["N", 0.6622, 0.1646, 0.0136], ["N", 0.8261, 0.4965, 0.013], ["N", 0.9955, 0.8282, 0.0128], ["N", 0.9921, 0.3294, 0.013], ["Ga", 0.1663, 0.6661, 0.0545], ["Ga", 0.3326, 0.9999, 0.0552], ["Ga", 0.1669, 0.1669, 0.0553], ["Ga", 0.3326, 0.5004, 0.0556], ["Ga", 0.4993, 0.833, 0.055], ["Ga", 0.4999, 0.3314, 0.0557], ["Ga", 0.6669, 0.6669, 0.0557], ["Ga", 0.833, 0.0003, 0.0552], ["Ga", 0.6664, 0.1669, 0.055], ["Ga", 0.8321, 0.4994, 0.0546], ["Ga", 0.9995, 0.8322, 0.0547], ["Ga", 0.9984, 0.3329, 0.0547], ["N", 0.0, 0.5, 0.0689], ["N", 0.1667, 0.8333, 0.0689], ["N", 0.0, 0.0, 0.0689], ["N", 0.1667, 0.3333, 0.0689], ["N", 0.3333, 0.6667, 0.0689], ["N", 0.3333, 0.1667, 0.0689], ["N", 0.5, 0.5, 0.0689], ["N", 0.6667, 0.8333, 0.0689], ["N", 0.5, 0.0, 0.0689], ["N", 0.6667, 0.3333, 0.0689], ["N", 0.8333, 0.6667, 0.0689], ["N", 0.8333, 0.1667, 0.0689], ["Ga", 0.0, 0.5, 0.1106], ["Ga", 0.1667, 0.8333, 0.1106], ["Ga", 0.0, 0.0, 0.1106], ["Ga", 0.1667, 0.3333, 0.1106], ["Ga", 0.3333, 0.6667, 0.1106], ["Ga", 0.3333, 0.1667, 0.1106], ["Ga", 0.5, 0.5, 0.1106], ["Ga", 0.6667, 0.8333, 0.1106], ["Ga", 0.5, 0.0, 0.1106], ["Ga", 0.6667, 0.3333, 0.1106], ["Ga", 0.8333, 0.6667, 0.1106], ["Ga", 0.8333, 0.1667, 0.1106], ["N", 0.1667, 0.6667, 0.1242], ["N", 0.3333, 1.0, 0.1242], ["N", 0.1667, 0.1667, 0.1242], ["N", 0.3333, 0.5, 0.1242], ["N", 0.5, 0.8333, 0.1242], ["N", 0.5, 0.3333, 0.1242], ["N", 0.6667, 0.6667, 0.1242], ["N", 0.8333, 1.0, 0.1242], ["N", 0.6667, 0.1667, 0.1242], ["N", 0.8333, 0.5, 0.1242], ["N", 0.0, 0.8333, 0.1242], ["N", 1.0, 0.3333, 0.1242], ["Ga", 0.1667, 0.6667, 0.1659], ["Ga", 0.3333, 1.0, 0.1659], ["Ga", 0.1667, 0.1667, 0.1659], ["Ga", 0.3333, 0.5, 0.1659], ["Ga", 0.5, 0.8333, 0.1659], ["Ga", 0.5, 0.3333, 0.1659], ["Ga", 0.6667, 0.6667, 0.1659], ["Ga", 0.8333, 1.0, 0.1659], ["Ga", 0.6667, 0.1667, 0.1659], ["Ga", 0.8333, 0.5, 0.1659], ["Ga", 0.0, 0.8333, 0.1659], ["Ga", 1.0, 0.3333, 0.1659], ["N", 0.0, 0.5, 0.1795], ["N", 0.1667, 0.8333, 0.1795], ["N", 0.0, 0.0, 0.1795], ["N", 0.1667, 0.3333, 0.1795], ["N", 0.3333, 0.6667, 0.1795], ["N", 0.3333, 0.1667, 0.1795], ["N", 0.5, 0.5, 0.1795], ["N", 0.6667, 0.8333, 0.1795], ["N", 0.5, 0.0, 0.1795], ["N", 0.6667, 0.3333, 0.1795], ["N", 0.8333, 0.6667, 0.1795], ["N", 0.8333, 0.1667, 0.1795], ["Ga", 0.0, 0.5, 0.2212], ["Ga", 0.1667, 0.8333, 0.2212], ["Ga", 0.0, 0.0, 0.2212], ["Ga", 0.1667, 0.3333, 0.2212], ["Ga", 0.3333, 0.6667, 0.2212], ["Ga", 0.3333, 0.1667, 0.2212], ["Ga", 0.5, 0.5, 0.2212], ["Ga", 0.6667, 0.8333, 0.2212], ["Ga", 0.5, 0.0, 0.2212], ["Ga", 0.6667, 0.3333, 0.2212], ["Ga", 0.8333, 0.6667, 0.2212], ["Ga", 0.8333, 0.1667, 0.2212], ["N", 0.1667, 0.6667, 0.2348], ["N", 0.3333, 1.0, 0.2348], ["N", 0.1667, 0.1667, 0.2348], ["N", 0.3333, 0.5, 0.2348], ["N", 0.5, 0.8333, 0.2348], ["N", 0.5, 0.3333, 0.2348], ["N", 0.6667, 0.6667, 0.2348], ["N", 0.8333, 1.0, 0.2348], ["N", 0.6667, 0.1667, 0.2348], ["N", 0.8333, 0.5, 0.2348], ["N", 0.0, 0.8333, 0.2348], ["N", 1.0, 0.3333, 0.2348], ["H", 0.3333, 1.0, 0.2565], ["H", 0.1667, 0.1667, 0.2565], ["H", 0.3333, 0.5, 0.2565], ["H", 0.5, 0.8333, 0.2565], ["H", 0.6667, 0.6667, 0.2565], ["H", 0.6667, 0.1667, 0.2565], ["H", 0.8333, 0.5, 0.2565], ["H", 0.0, 0.8333, 0.2565], ["H", 1.0, 0.3333, 0.2565], ["O", 0.0792, 0.989, 0.6976], ["Zr", 0.3455, 0.8659, 0.6629], ["O", 0.2328, 0.7867, 0.7684], ["O", 0.9459, 0.9157, 0.8093], ["O", 0.3406, 0.6684, 0.9591], ["O", 0.7719, 0.0087, 0.7996], ["Lu", 0.0228, 0.8786, 0.6591], ["O", 0.5013, 0.1842, 0.9092], ["O", 0.2221, 0.0653, 0.7927], ["O", 0.9985, 0.9995, 0.9619], ["Lu", 0.6296, 0.9145, 0.878], ["Zr", 0.3678, 0.7731, 0.8215], ["O", 0.4833, 0.9981, 0.9614], ["O", 0.3788, 0.3856, 0.7389], ["O", 0.0958, 0.1773, 0.7369], ["Zr", 0.8885, 0.9546, 0.7144], ["Zr", 0.706, 0.6123, 0.6651], ["O", 0.6755, 0.8534, 0.6378], ["Lu", 0.8344, 0.983, 0.9363], ["O", 0.6897, 0.7433, 0.7822], ["Zr", 0.1077, 0.67, 0.8796], ["O", 0.7436, 0.3488, 0.8423], ["O", 0.9449, 0.208, 0.8518], ["O", 0.343, 0.6918, 0.6407], ["O", 0.2188, 0.3276, 0.8511], ["O", 0.8287, 0.791, 0.6844], ["O", 0.1864, 0.3569, 0.6353], ["O", 0.4528, 0.2609, 0.849], ["O", 0.2086, 0.3182, 0.6868], ["O", 0.535, 0.5624, 0.6885], ["Zr", 0.8575, 0.7704, 0.8814], ["O", 0.3986, 0.4877, 0.9192], ["O", 0.8592, 0.6912, 0.6343], ["O", 0.4826, 0.9521, 0.7422], ["O", 0.128, 0.2603, 0.8001], ["O", 0.3041, 0.9201, 0.82], ["O", 0.2936, 0.7522, 0.8602], ["Zr", 0.5162, 0.6028, 0.7293], ["O", 0.7879, 0.3322, 0.9112], ["Zr", 0.8314, 0.6758, 0.7657], ["Zr", 0.0379, 0.5564, 0.7794], ["O", 0.032, 0.0345, 0.6347], ["O", 0.8205, 0.0502, 0.7457], ["O", 0.1518, 0.5258, 0.7494], ["Lu", 0.7029, 0.1623, 0.8115], ["O", 0.7858, 0.1262, 0.9604], ["Zr", 0.0706, 0.156, 0.8773], ["O", 0.7137, 0.2062, 0.688], ["O", 0.7154, 0.4835, 0.791], ["O", 0.0183, 0.4731, 0.8632], ["Zr", 0.3798, 0.006, 0.7774], ["Zr", 0.0895, 0.3818, 0.8285], ["O", 0.4955, 0.4665, 0.9654], ["Zr", 0.6936, 0.0139, 0.661], ["Zr", 0.4488, 0.3198, 0.9315], ["Zr", 0.5374, 0.3488, 0.7621], ["O", 0.2381, 0.7778, 0.6978], ["O", 0.5474, 0.7878, 0.838], ["Zr", 0.8276, 0.3989, 0.7095], ["O", 0.6376, 0.4904, 0.9172], ["Lu", 0.3566, 0.5176, 0.6629], ["O", 0.1993, 0.5815, 0.8107], ["O", 0.3243, 0.1684, 0.9602], ["Zr", 0.5324, 0.104, 0.7111], ["Zr", 0.2127, 0.4645, 0.9295], ["O", 0.7238, 0.6413, 0.8464], ["Zr", 0.3548, 0.096, 0.8782], ["Zr", 0.6034, 0.6335, 0.939], ["Zr", 0.0999, 0.883, 0.8197], ["Zr", 0.3322, 0.8255, 0.9361], ["Zr", 0.6384, 0.8979, 0.7625], ["O", 0.9899, 0.9692, 0.9038], ["O", 0.9368, 0.8725, 0.7503], ["O", 0.3284, 0.5797, 0.7081], ["O", 0.1662, 0.3535, 0.9629], ["O", 0.1866, 0.8489, 0.96], ["O", 0.0836, 0.2932, 0.9051], ["O", 0.1788, 0.0657, 0.8511], ["O", 0.5248, 0.5157, 0.6361], ["O", 0.6533, 0.0925, 0.8546], ["O", 0.9361, 0.3638, 0.799], ["Lu", 0.9853, 0.0724, 0.7767], ["O", 0.9987, 0.4455, 0.6402], ["O", 0.914, 0.5512, 0.7455], ["O", 0.8295, 0.9209, 0.8599], ["O", 0.0267, 0.7809, 0.8571], ["O", 0.2464, 0.9106, 0.903], ["O", 0.7056, 0.7827, 0.9068], ["O", 0.7767, 0.0947, 0.9036], ["O", 0.9298, 0.6535, 0.9045], ["O", 0.4486, 0.7039, 0.7571], ["O", 0.7742, 0.4961, 0.6828], ["O", 0.6725, 0.809, 0.7251], ["Zr", 0.0096, 0.288, 0.6608], ["O", 0.7875, 0.6422, 0.9602], ["Zr", 0.8246, 0.2737, 0.8737], ["O", 0.97, 0.5024, 0.9603], ["Zr", 0.8244, 0.5026, 0.9361], ["O", 0.8357, 0.1695, 0.6341], ["O", 0.1903, 0.86, 0.6371], ["O", 0.6482, 0.313, 0.9585], ["O", 0.6692, 0.8167, 0.9616], ["O", 0.5195, 0.0086, 0.636], ["Zr", 0.7384, 0.827, 0.8221], ["Lu", 0.155, 0.999, 0.9355], ["Lu", 0.2607, 0.1628, 0.7101], ["O", 0.3926, 0.1398, 0.7428], ["O", 0.5164, 0.9403, 0.795], ["O", 0.3799, 0.0773, 0.6851], ["O", 0.5464, 0.1957, 0.7906], ["O", 0.6586, 0.2926, 0.7348], ["O", 0.51, 0.9279, 0.9122], ["O", 0.6566, 0.5422, 0.7421], ["Zr", 0.6338, 0.4366, 0.8298], ["O", 0.2696, 0.1827, 0.9031], ["O", 0.0036, 0.3735, 0.7008], ["Zr", 0.2843, 0.236, 0.8203], ["O", 0.8781, 0.0828, 0.6825], ["Zr", 0.6422, 0.1341, 0.9331], ["Zr", 0.3028, 0.7294, 0.7337], ["Zr", 0.1685, 0.3786, 0.7253], ["O", 0.5246, 0.9294, 0.6877], ["O", 0.1946, 0.6347, 0.9141], ["O", 0.9878, 0.6993, 0.7957], ["O", 0.4564, 0.3845, 0.8007]]}, "definitions": "The barrier for holes is the channel's valence edge less the insulator's, and that for electrons is the insulator's conduction edge less the channel's. By our own rule, the glass's valence edge passes over one filled level for every 20 anions, which in oxides usually puts it 0.2 to 0.7 eV under the highest, and with nitrogen can put it further. Its conduction edge passes over up to as many empty levels that are spread over fewer than ten atoms.", "run_times": ["r²SCAN and HSE06 on the channel's crystal (4 atoms): 11 s on 16 vCPUs (Intel Xeon).", "melt, quench and vibrations of the glass with PET-MAD, 6 runs (87 atoms): 1,240 to 1,305 s each on 4 vCPUs (AMD EPYC).", "r²SCAN relaxation of the glass in the DFT code, 6 runs (87 atoms): 275 to 957 s each on 16 vCPUs (Intel Xeon).", "levels of the glass in the DFT code, once with HSE06 and twice with dielectric-dependent PBE0, 6 runs (87 atoms): 251 to 501 s each on 16 vCPUs (Intel Xeon).", "melt and quench of the insulator on the channel with PET-MAD, 10 runs (293 atoms): 653 to 1,608 s each on 16 vCPUs (AMD EPYC, Intel Xeon).", "r²SCAN relaxation of the stack in the DFT code, 10 runs (383 atoms): 479 to 1,152 s each on 16 vCPUs (Intel Xeon)."]}